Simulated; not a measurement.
{"formula": "Zr6IrN4", "space_group": "Cmcm", "property": "optical response and colour of a metal", "method": {"name": "r²SCAN", "program": "dft", "known_error": "In our tests on 21 metals, its reflectance near 633 nm missed the measured one by 4 percentage points in the median, but by 19 to 28 in copper, TiN and AuAl₂, and in an earlier test by 38 in VN."}, "notes": ["The spectrum is that of independent particles, without local fields or spin–orbit coupling. The free electrons' damping isn't calculated, but taken as 0.1 eV. The transitions between bands are smeared by 0.1 eV, and their lifetimes, which would smooth peaks and dips, are left out.", "A reflectance is a flat surface's at normal incidence, and the colour is that of its mirror reflection in daylight. They and ε are means over polarisations. The film is free-standing and has that mean ε, and the sunlight is AM1.5G. The sphere is far smaller than the wavelength, and a value for a range is a mean over photon energy.", "The lowest plasmon is taken as the first energy at which ε₁ rises through zero with an ε₂ under 2, or under 5 if that zero is sharp. The strongest peak of energy loss can lie far higher. Over 8 eV ε₁ often grazes zero, so the plasmon can be many eV wide, and another zero could have counted. Its energy hasn't been tested against measurement."], "values": {"unscreened_plasma_energy_of_free_electrons_eV": 3.51, "least_unscreened_plasma_energy_over_polarisations_eV": 2.24, "polarisation_of_plasmon_and_onset": "along a", "lowest_plasmon_eV": 15.09, "interband_onset_eV": null, "reflectance_percent": {"450 nm": 46, "550 nm": 57, "633 nm": 63, "650 nm": 63}, "permittivity_at_633_nm": {"ε1": -7.5, "ε2": 18}, "interband_ε2": {"0.5 eV": 91, "0.75 eV": 42, "1 eV": 38, "1.25 eV": 32, "1.5 eV": 24, "2 eV": 16, "3 eV": 7.2, "5 eV": 8.0}, "plasmonic_quality_−ε1/ε2_at_633_nm": 0.43, "colour_CIELAB": {"L*": 80, "a*": 0, "b*": 11, "C*": 11}, "sunlight_absorbed_by_an_opaque_piece_percent": 38, "daylight_through_a_10_nm_film_percent": 31, "width_of_hyperbolic_range_eV": 0.0, "absorption_of_a_small_sphere_in_water_um2_per_um3": {"400 to 700 nm": 25, "700 to 1350 nm": 4.5}, "mean_interband_ε2_from_800_to_2500_nm": 40}, "structure": {"cell": {"a": 3.296, "b": 11.065, "c": 17.258}, "sites": [["Zr", "4a", 0, 0, 0], ["Zr", "4c", 0, 0.1526, 0.25], ["Zr", "8f", 0, 0.2752, 0.5795], ["Zr", "8f", 0, 0.4596, 0.1514], ["Ir", "4c", 0, 0.8381, 0.25], ["N", "8f", 0, 0.0953, 0.1197], ["N", "8f", 0, 0.3625, 0.0389]], "relaxed_in": "r²SCAN", "starting_structure": "a calculated one from the Alexandria database"}, "ground_state": {"method": "r²SCAN", "program": "dft", "energy_above_hull_meV_per_atom": 18, "magnetic_order": "none"}, "notes_on_the_results": {"notes": ["The free electrons' plasma energy is 3.51 eV (4.2 along a, 3.7 along b and 2.2 along c). The plasmon is given for light polarised along a, where the crystal conducts best. That polarisation's ε₁ first rises through zero at 3.08 eV, but with an ε₂ of 5.9 that is too damped to count as a plasmon. The lowest zero that is sharp, or has little loss, is the plasmon at 15.09 eV.", "For light polarised along a, the ε₂ of the transitions between bands is already over 1 at 0.3 eV, the lowest energy that is looked at, so no onset is given. A clear window, in which it stays under 1 just above the plasmon, is looked for only where the plasmon lies under 5 eV.", "At 633 nm, by axis, ε is −11 + 12i along a, −5.0 + 16i along b and −6.4 + 25i along c. Depending on the polarisation, it reflects 69% along a, 57% along b and 62% along c, a contrast of 12 points.", "The absorption of a small sphere of it in water has no strong, clear peak between 0.5 and 5 eV. The sphere's plasmon needs ε₁ near −3.5 and a small ε₂.", "From 0.36 eV to 1.79 eV, ε₁ is negative for one polarisation and positive for another, and that is the widest of several such stretches. But to count as hyperbolic it has to be larger in size than ε₂ in both, and no such range is 0.05 eV wide. Within that stretch it comes nearest at 0.76 eV, where ε is −73 + 49i along a, −23 + 47i along b and 28 + 35i along c."]}, "run_times": {"this_property": ["r²SCAN single point with independent-particle optics (22 atoms, 216 k-points, 108-point k-mesh for the optics, 278 bands, k·p interpolation between the k-points): 1.8 min on 16 vCPUs (Intel Xeon)."]}}